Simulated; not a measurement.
{"formula": "K2PbPuSe4", "space_group": "P2/m", "property": "electric field gradients and quadrupole couplings", "method": {"name": "r²SCAN+rVV10", "program": "dft", "known_error": "In our tests on 74 crystals, none a known magnet or with a U, 83 quadrupole couplings lay typically 10% from the measured ones, but small ones can be far off, and in four salts with nearly degenerate d orbitals Fe's Mössbauer splittings were mostly 1.6 to 3 times too large."}, "notes": ["The gradients are for atoms at rest. Vzz is the tensor's principal value of largest size. A coupling is the size of eQVzz/h, for the isotope's tabulated quadrupole moment Q (Stone, IAEA, INDC(NDS)-0833, 2021). A site's number counts its element's sites in the structure's order.", "Spin–orbit coupling is left out, which can move the gradients at and beside Pb and Pu. In our tests it moved some heavy elements' by next to nothing, and Bi's in Bi₂Se₃ by over half.", "We haven't compared a gradient at Pb with measurement, so the known error doesn't cover it.", "The gradients are those of the magnetic state, whose order, uneven filling of the orbitals or slight distortion can give a site a gradient or an asymmetry that the structure's symmetry forbids. Where it makes a site's atoms differ, the largest is given. An NQR line leaves out the hyperfine field of that order, which would split it.", "The remaining notes are on the crystal's structure and ground state.", "A partly filled 5f shell has several states in r²SCAN, and a calculation can end in one that is up to 0.1 eV per atom above the lowest, with another gap and another ranking of the magnetic orders.", "r²SCAN puts the filled 5f levels of plutonium too high and the empty ones too low, so the real gap may be much wider than r²SCAN's.", "The ground state's two gaps alone don't show whether spin–orbit coupling has inverted the bands.", "r²SCAN+rVV10 can choose the wrong magnetic order, or give one to a crystal that really has none."], "caution": "The crystal's structure or ground state is in some doubt; see the notes after the results.", "values": {"sites": {"K1": {"Vzz_1e21_V_per_m2": -0.87, "asymmetry": 0.65, "Vzz_axis": "at 43° to its shortest bond (to Se)", "isotope": "39K", "quadrupole_coupling_size_MHz": 1.27, "highest_NQR_line_MHz": 0.675}, "K2": {"Vzz_1e21_V_per_m2": -1.36, "asymmetry": 0.49, "Vzz_axis": "at 42° to its shortest bond (to Se)", "isotope": "39K", "quadrupole_coupling_size_MHz": 1.98, "highest_NQR_line_MHz": 1.03}, "Pb": {"Vzz_1e21_V_per_m2": 2.25, "asymmetry": 0.3}, "Pu": {"Vzz_1e21_V_per_m2": null}, "Se1": {"Vzz_1e21_V_per_m2": -6.38, "asymmetry": 0.4}, "Se2": {"Vzz_1e21_V_per_m2": 4.41, "asymmetry": 0.04}}}, "structure": {"cell": {"a": 7.517, "b": 4.31, "c": 7.866, "beta": 108.04}, "sites": [["K", "1a", 0, 0, 0], ["K", "1e", 0.5, 0.5, 0], ["Pb", "1f", 0, 0.5, 0.5], ["Pu", "1g", 0.5, 0, 0.5], ["Se", "2m", 0.2616, 0, 0.7127], ["Se", "2n", 0.2814, 0.5, 0.2932]], "relaxed_in": "r²SCAN+rVV10", "starting_structure": "a calculated one from the Alexandria database"}, "ground_state": {"method": "r²SCAN+rVV10", "program": "dft", "energy_above_hull_meV_per_atom": 0, "magnetic_order": "antiferromagnetic"}, "notes_on_the_results": {"notes": ["In 10²¹ V/m², Vzz comes out as +17.8 (asymmetry 0.09) at Pu. That isn't given as a value, since the f shell may be partly filled, and this calculation can't be relied on for which of its orbitals are filled.", "The remaining notes are on the crystal's structure and ground state.", "The ground state's moments on plutonium are the spins alone, without the orbital moments that spin–orbit coupling brings. The real moments on plutonium, and their order, may be quite different, or they may vanish."]}, "run_times": {"this_property": ["r²SCAN+rVV10 single point with electric field gradients (16 atoms, 80 k-points, spin-polarised): 2.2 min on 16 vCPUs (Intel Xeon)."]}}